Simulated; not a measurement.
{"material": "amorphous Hf₀.₈Al₀.₂O₁.₉ on Ge", "family": "amorphous insulators on silicon, germanium and other cubic channels", "design": {"channel": "Ge", "host": "Hf", "guest": "Al", "share": 0.2, "nitrogen": 0}, "what": "one periodic stack of amorphous Hf₀.₈Al₀.₂O₁.₉ and Ge(001), with two interfaces", "formula": "Al8Hf32Ge88O92", "method": "A stack is periodic, with two abrupt interfaces on Ge(001), and has no native oxide, interlayer, hydrogen or fixed charge. The insulator has just enough extra anions to take the electrons of the faces' cut bonds. The insulator was melted and quenched between the faces by the learned potential PET-MAD, with every mass set to 25 u, under restraints that keep the channel whole, its back bonds free of anions, the anions apart and the film unpolarised. Then r²SCAN relaxed it for up to about eight steps at one k-point, with the channel's inner planes held, and lined up the two sides by the potentials at their atoms. The insulator's edges are medians over 6 cells of the glass alone, which PET-MAD quenched and r²SCAN relaxed. They are from PBE0 with 1/ε∞ of exact exchange, in one snapshot of PET-MAD's zero-point and 300 K vibrations. The channel's edges are HSE06's at r²SCAN's lattice, with the valence edge raised as spin–orbit coupling raises r²SCAN's. The code is our DFT code, but for the channel's lattice and spin–orbit shift and the glass's ε∞, which are VASP's.", "check_against_measurements": {"summary": "This method failed its check, against internal photoemission from one group on 12 channels and photoemission from seven groups on silicon. Between channels, a change in the insulator's conduction edge over the channel's valence edge was 0.68 eV off (root mean square), where 0.5 was allowed and predicting no change gives 0.70. A change of insulator was 0.69 eV off for electrons, against 0.64, and 0.87 for holes, against 0.92. Without silica, both were about twice as far off as predicting no change. Against internal photoemission, the conduction edges of insulators other than silica lay 0.5 eV too low on silicon, on average, and 0.5 eV too high on germanium. Barriers for holes were 0.7 eV too high on average, and Al₂O₃'s and HfO₂'s on silicon 0.9 to 2.3 eV too high. Nine of the alloy channels weren't compared, SiGe among them. The channel's gap, which the barrier for electrons subtracts, is unchecked, as are the density, the permittivity and the bonds.", "properties": {}}, "caveats": ["The potential feels no long-range field, and it sets where the ions near the interface end up, and so the interface's dipole. Melting eight pairs again in r²SCAN moved their mean barriers by up to 0.7 eV, and the standard errors leave that out.", "A stack has a gap if r²SCAN gives it over 0.3 eV at its one k-point. The others are averaged in, and the mean is unsound if they are the majority.", "By our own rule, a cell is partly crystallised if its cations' strongest Bragg peak is over half a perfect crystal's. Glassy ones have 0.15 to 0.4 of it, and some lie between.", "The hybrid's gaps of these glasses can miss those of real films by about 2 eV either way. Silica's is 9.9 eV against a measured 8.9 (Afanas'ev and Stesmans, 2000)."], "against_photoemission": "This very pair wasn't compared. In the check's HfO₂ on Ge, the insulator's conduction edge over the channel's valence edge is 0.52 eV above one group's measured value, and the barrier for holes is within 0.1 eV of what follows from that group's gap of the insulator. This design may miss by another amount.", "this_stack": {"electron_barrier_ev": 2.488, "hole_barrier_ev": 3.284, "r2scan_gap_at_one_k_point_ev": 0.871}, "mean_of_all_stacks": {"electron_barrier_ev": 2.818, "hole_barrier_ev": 2.953, "percent_with_a_gap": 90.0}, "partly_crystallised": false, "strongest_bragg_peak_of_the_cations": 0.277, "mean_atom_of_the_channel_faces": {"bonds_to_insulator_anions": 2.125, "bonds_to_insulator_cations": 0.0, "bonds_along_the_face": 0.0, "share_with_under_four_bonds": 0.0}, "largest_force_left_ev_angstrom": 0.079, "quench_ps": 14.4, "structure_from_learned_potential": {"lattice_angstrom": [[11.361, 0.0, 0.0], [0.0, 11.361, 0.0], [0.0, 0.0, 29.447]], "sites_fractional": [["Ge", 0.031, 0.0264, 0.4835], ["Ge", 0.2432, 0.2302, 0.4774], ["Ge", 0.9871, 0.4847, 0.4776], ["Ge", 0.2738, 0.7644, 0.4866], ["Ge", 0.4805, 0.9828, 0.4822], ["Ge", 0.7836, 0.2717, 0.4919], ["Ge", 0.5358, 0.5181, 0.483], ["Ge", 0.7359, 0.747, 0.4765], ["Ge", 0.1279, 0.3724, 0.4326], ["Ge", 0.3789, 0.1202, 0.4314], ["Ge", 0.1293, 0.8735, 0.4374], ["Ge", 0.3819, 0.6234, 0.4373], ["Ge", 0.6402, 0.3711, 0.4374], ["Ge", 0.8798, 0.1291, 0.4381], ["Ge", 0.619, 0.8802, 0.4316], ["Ge", 0.8753, 0.6254, 0.4327], ["Ge", 0.9998, 0.2497, 0.386], ["Ge", 0.2503, 0.9967, 0.3858], ["Ge", 0.0026, 0.7527, 0.3875], ["Ge", 0.2532, 0.5021, 0.3877], ["Ge", 0.5052, 0.253, 0.3881], ["Ge", 0.753, 0.0052, 0.3881], ["Ge", 0.4986, 0.7493, 0.3856], ["Ge", 0.7509, 0.4998, 0.3857], ["Ge", 0.125, 0.125, 0.3376], ["Ge", 0.375, 0.375, 0.3376], ["Ge", 0.125, 0.625, 0.3376], ["Ge", 0.375, 0.875, 0.3376], ["Ge", 0.625, 0.125, 0.3376], ["Ge", 0.875, 0.375, 0.3376], ["Ge", 0.625, 0.625, 0.3376], ["Ge", 0.875, 0.875, 0.3376], ["Ge", 0.0, 0.0, 0.2894], ["Ge", 0.25, 0.25, 0.2894], ["Ge", 0.0, 0.5, 0.2894], ["Ge", 0.25, 0.75, 0.2894], ["Ge", 0.5, 0.0, 0.2894], ["Ge", 0.75, 0.25, 0.2894], ["Ge", 0.5, 0.5, 0.2894], ["Ge", 0.75, 0.75, 0.2894], ["Ge", 0.125, 0.375, 0.2411], ["Ge", 0.375, 0.125, 0.2411], ["Ge", 0.125, 0.875, 0.2411], ["Ge", 0.375, 0.625, 0.2411], ["Ge", 0.625, 0.375, 0.2411], ["Ge", 0.875, 0.125, 0.2411], ["Ge", 0.625, 0.875, 0.2411], ["Ge", 0.875, 0.625, 0.2411], ["Ge", 0.0, 0.25, 0.1929], ["Ge", 0.25, 0.0, 0.1929], ["Ge", 0.0, 0.75, 0.1929], ["Ge", 0.25, 0.5, 0.1929], ["Ge", 0.5, 0.25, 0.1929], ["Ge", 0.75, 0.0, 0.1929], ["Ge", 0.5, 0.75, 0.1929], ["Ge", 0.75, 0.5, 0.1929], ["Ge", 0.125, 0.125, 0.1447], ["Ge", 0.375, 0.375, 0.1447], ["Ge", 0.125, 0.625, 0.1447], ["Ge", 0.375, 0.875, 0.1447], ["Ge", 0.625, 0.125, 0.1447], ["Ge", 0.875, 0.375, 0.1447], ["Ge", 0.625, 0.625, 0.1447], ["Ge", 0.875, 0.875, 0.1447], ["Ge", 0.0023, 0.0047, 0.0928], ["Ge", 0.2505, 0.2536, 0.0962], ["Ge", 0.0002, 0.5016, 0.0964], ["Ge", 0.2577, 0.7507, 0.0914], ["Ge", 0.4929, 0.0054, 0.0963], ["Ge", 0.7513, 0.2553, 0.0933], ["Ge", 0.4987, 0.4999, 0.0933], ["Ge", 0.7516, 0.7486, 0.098], ["Ge", 0.1359, 0.3918, 0.0484], ["Ge", 0.3526, 0.1147, 0.0471], ["Ge", 0.1431, 0.8928, 0.0436], ["Ge", 0.3857, 0.6271, 0.039], ["Ge", 0.6229, 0.3764, 0.0436], ["Ge", 0.881, 0.1376, 0.042], ["Ge", 0.6325, 0.8829, 0.0535], ["Ge", 0.8771, 0.6276, 0.0499], ["Ge", 0.0346, 0.2568, 0.9966], ["Ge", 0.2149, 0.0173, 0.9743], ["Ge", 0.9882, 0.7771, 0.0067], ["Ge", 0.2516, 0.5067, 0.9893], ["Ge", 0.5078, 0.2168, 0.0035], ["Ge", 0.7488, 0.0013, 0.0005], ["Ge", 0.5431, 0.7467, 0.9983], ["Ge", 0.7381, 0.5258, 0.999], ["Hf", 0.0684, 0.7689, 0.6649], ["Hf", 0.1532, 0.5722, 0.576], ["Al", 0.3017, 0.1358, 0.8269], ["O", 0.0436, 0.991, 0.7993], ["O", 0.0818, 0.108, 0.6103], ["O", 0.7185, 0.5643, 0.6859], ["O", 0.0653, 0.5643, 0.5179], ["O", 0.4641, 0.5596, 0.8585], ["O", 0.6712, 0.3842, 0.6144], ["O", 0.9401, 0.0148, 0.8797], ["O", 0.6023, 0.019, 0.7797], ["O", 0.7983, 0.5958, 0.586], ["O", 0.3721, 0.332, 0.6966], ["Al", 0.3279, 0.4739, 0.6603], ["Hf", 0.8154, 0.478, 0.6326], ["Al", 0.5839, 0.1243, 0.8262], ["Hf", 0.7986, 0.9042, 0.6583], ["O", 0.3724, 0.9744, 0.6164], ["O", 0.4277, 0.7723, 0.6648], ["O", 0.5228, 0.1855, 0.702], ["Hf", 0.4762, 0.3061, 0.7556], ["O", 0.2674, 0.985, 0.8197], ["Hf", 0.6802, 0.1116, 0.7226], ["O", 0.0458, 0.6317, 0.6201], ["Hf", 0.8411, 0.6909, 0.8382], ["O", 0.2102, 0.1759, 0.7804], ["O", 0.6421, 0.2388, 0.7718], ["O", 0.6298, 0.6401, 0.5041], ["Hf", 0.569, 0.6573, 0.6754], ["O", 0.1103, 0.9397, 0.6946], ["O", 0.7409, 0.1548, 0.8386], ["O", 0.5472, 0.5214, 0.9377], ["O", 0.2944, 0.198, 0.6209], ["O", 0.5263, 0.8037, 0.9391], ["Hf", 0.9995, 0.4481, 0.8204], ["Hf", 0.1322, 0.9531, 0.8645], ["Hf", 0.3431, 0.727, 0.7265], ["O", 0.3326, 0.2756, 0.5221], ["O", 0.5559, 0.5973, 0.609], ["O", 0.9534, 0.6121, 0.7909], ["O", 0.549, 0.7352, 0.7403], ["Hf", 0.8743, 0.0402, 0.8172], ["O", 0.9785, 0.792, 0.865], ["O", 0.3158, 0.8882, 0.7416], ["O", 0.1534, 0.5636, 0.8394], ["O", 0.4323, 0.5564, 0.693], ["Hf", 0.6538, 0.8528, 0.7786], ["O", 0.2049, 0.7979, 0.8746], ["O", 0.6725, 0.664, 0.9777], ["O", 0.6537, 0.0237, 0.6508], ["O", 0.1594, 0.1752, 0.9701], ["Al", 0.4335, 0.2339, 0.6531], ["Hf", 0.2, 0.293, 0.7282], ["O", 0.8559, 0.1441, 0.7575], ["O", 0.517, 0.8204, 0.5775], ["O", 0.7708, 0.2356, 0.6821], ["O", 0.368, 0.884, 0.5022], ["O", 0.5316, 0.0434, 0.8727], ["O", 0.69, 0.7809, 0.6376], ["O", 0.7656, 0.7505, 0.8985], ["O", 0.0192, 0.3398, 0.943], ["O", 0.1159, 0.9614, 0.9339], ["Hf", 0.8594, 0.5992, 0.7318], ["O", 0.7633, 0.8121, 0.5298], ["O", 0.0459, 0.2326, 0.692], ["O", 0.5963, 0.0861, 0.9903], ["O", 0.9553, 0.8808, 0.626], ["O", 0.9817, 0.972, 0.5345], ["O", 0.9927, 0.7425, 0.9477], ["Hf", 0.6721, 0.7114, 0.573], ["Hf", 0.5324, 0.9974, 0.5972], ["O", 0.5412, 0.182, 0.6105], ["O", 0.4853, 0.2389, 0.945], ["O", 0.8878, 0.3854, 0.505], ["Hf", 0.3099, 0.5034, 0.8253], ["O", 0.9499, 0.5594, 0.8807], ["O", 0.4404, 0.1862, 0.8066], ["O", 0.7393, 0.6769, 0.7755], ["O", 0.724, 0.9669, 0.9406], ["O", 0.7504, 0.9361, 0.7226], ["O", 0.917, 0.4628, 0.6911], ["O", 0.4135, 0.3842, 0.6152], ["O", 0.8665, 0.3618, 0.8609], ["O", 0.1831, 0.4044, 0.6677], ["O", 0.3275, 0.3604, 0.8686], ["O", 0.2995, 0.5958, 0.6177], ["O", 0.1723, 0.3883, 0.5793], ["Hf", 0.3526, 0.7727, 0.6037], ["O", 0.906, 0.7415, 0.6961], ["Hf", 0.606, 0.6579, 0.9014], ["O", 0.8874, 0.8966, 0.9902], ["O", 0.5837, 0.3211, 0.8638], ["Hf", 0.9059, 0.2985, 0.7269], ["Al", 0.9695, 0.007, 0.5907], ["O", 0.0954, 0.3446, 0.859], ["Hf", 0.1893, 0.0034, 0.7546], ["O", 0.8361, 0.06, 0.612], ["Al", 0.3079, 0.3072, 0.5777], ["Hf", 0.077, 0.2905, 0.6283], ["Hf", 0.2146, 0.0255, 0.6455], ["Hf", 0.8819, 0.8767, 0.9192], ["O", 0.6988, 0.5648, 0.8503], ["O", 0.3127, 0.3895, 0.7737], ["O", 0.179, 0.5908, 0.9478], ["O", 0.1974, 0.846, 0.6217], ["Hf", 0.5587, 0.6111, 0.7993], ["O", 0.2575, 0.7061, 0.5433], ["O", 0.5714, 0.4438, 0.7785], ["O", 0.5836, 0.7677, 0.8344], ["O", 0.7431, 0.2217, 0.5457], ["O", 0.5064, 0.4519, 0.5346], ["O", 0.8032, 0.8782, 0.8151], ["Hf", 0.4723, 0.3859, 0.9087], ["Al", 0.9086, 0.4281, 0.9133], ["Hf", 0.5283, 0.9912, 0.9334], ["O", 0.2233, 0.1362, 0.8791], ["O", 0.8363, 0.4147, 0.7747], ["Hf", 0.7254, 0.203, 0.6132], ["O", 0.0578, 0.3658, 0.7625], ["O", 0.1858, 0.6873, 0.7049], ["Hf", 0.1903, 0.2899, 0.9086], ["O", 0.3044, 0.3918, 0.9534], ["O", 0.2527, 0.1175, 0.7018], ["O", 0.9137, 0.3331, 0.6129], ["O", 0.3601, 0.0006, 0.953], ["O", 0.5433, 0.0376, 0.5321], ["Al", 0.5429, 0.4503, 0.5912], ["O", 0.7996, 0.4603, 0.9514], ["Hf", 0.7186, 0.3418, 0.8237], ["O", 0.3785, 0.6294, 0.7833], ["O", 0.136, 0.1341, 0.5018], ["Hf", 0.1019, 0.6725, 0.8952]]}, "structure_after_r2scan": {"lattice_angstrom": [[11.361, 0.0, 0.0], [0.0, 11.361, 0.0], [0.0, 0.0, 29.447]], "sites_fractional": [["Ge", 0.0266, 0.0212, 0.4836], ["Ge", 0.2369, 0.2245, 0.4777], ["Ge", 0.9801, 0.4782, 0.477], ["Ge", 0.2705, 0.7602, 0.4863], ["Ge", 0.4755, 0.9773, 0.4824], ["Ge", 0.7785, 0.2675, 0.4914], ["Ge", 0.5294, 0.5126, 0.4826], ["Ge", 0.731, 0.7407, 0.4777], ["Ge", 0.1247, 0.3693, 0.4333], ["Ge", 0.3756, 0.1176, 0.4322], ["Ge", 0.1261, 0.8697, 0.4381], ["Ge", 0.3782, 0.6199, 0.4376], ["Ge", 0.6361, 0.3684, 0.4377], ["Ge", 0.8772, 0.1254, 0.4386], ["Ge", 0.6173, 0.8761, 0.4327], ["Ge", 0.8716, 0.6226, 0.4334], ["Ge", 0.9975, 0.2469, 0.3858], ["Ge", 0.2481, 0.9938, 0.3858], ["Ge", 0.9998, 0.75, 0.3871], ["Ge", 0.2499, 0.4989, 0.3871], ["Ge", 0.5022, 0.2499, 0.3874], ["Ge", 0.7505, 0.0024, 0.3876], ["Ge", 0.4966, 0.7467, 0.3856], ["Ge", 0.748, 0.4973, 0.3854], ["Ge", 0.125, 0.125, 0.3376], ["Ge", 0.375, 0.375, 0.3376], ["Ge", 0.125, 0.625, 0.3376], ["Ge", 0.375, 0.875, 0.3376], ["Ge", 0.625, 0.125, 0.3376], ["Ge", 0.875, 0.375, 0.3376], ["Ge", 0.625, 0.625, 0.3376], ["Ge", 0.875, 0.875, 0.3376], ["Ge", 0.0, 0.0, 0.2894], ["Ge", 0.25, 0.25, 0.2894], ["Ge", 0.0, 0.5, 0.2894], ["Ge", 0.25, 0.75, 0.2894], ["Ge", 0.5, 0.0, 0.2894], ["Ge", 0.75, 0.25, 0.2894], ["Ge", 0.5, 0.5, 0.2894], ["Ge", 0.75, 0.75, 0.2894], ["Ge", 0.125, 0.375, 0.2411], ["Ge", 0.375, 0.125, 0.2411], ["Ge", 0.125, 0.875, 0.2411], ["Ge", 0.375, 0.625, 0.2411], ["Ge", 0.625, 0.375, 0.2411], ["Ge", 0.875, 0.125, 0.2411], ["Ge", 0.625, 0.875, 0.2411], ["Ge", 0.875, 0.625, 0.2411], ["Ge", 0.0, 0.25, 0.1929], ["Ge", 0.25, 0.0, 0.1929], ["Ge", 0.0, 0.75, 0.1929], ["Ge", 0.25, 0.5, 0.1929], ["Ge", 0.5, 0.25, 0.1929], ["Ge", 0.75, 0.0, 0.1929], ["Ge", 0.5, 0.75, 0.1929], ["Ge", 0.75, 0.5, 0.1929], ["Ge", 0.125, 0.125, 0.1447], ["Ge", 0.375, 0.375, 0.1447], ["Ge", 0.125, 0.625, 0.1447], ["Ge", 0.375, 0.875, 0.1447], ["Ge", 0.625, 0.125, 0.1447], ["Ge", 0.875, 0.375, 0.1447], ["Ge", 0.625, 0.625, 0.1447], ["Ge", 0.875, 0.875, 0.1447], ["Ge", 0.0007, 0.0031, 0.0933], ["Ge", 0.2507, 0.2528, 0.0967], ["Ge", 0.9987, 0.5018, 0.0974], ["Ge", 0.2549, 0.7512, 0.0922], ["Ge", 0.4904, 0.0061, 0.0967], ["Ge", 0.7509, 0.2543, 0.0942], ["Ge", 0.4971, 0.4991, 0.0941], ["Ge", 0.7501, 0.7479, 0.0983], ["Ge", 0.1301, 0.3869, 0.0496], ["Ge", 0.3482, 0.1121, 0.0467], ["Ge", 0.1354, 0.8862, 0.0434], ["Ge", 0.3787, 0.6226, 0.0397], ["Ge", 0.6186, 0.3721, 0.045], ["Ge", 0.8752, 0.132, 0.0423], ["Ge", 0.6245, 0.8778, 0.054], ["Ge", 0.8715, 0.6219, 0.0499], ["Ge", 0.0273, 0.2523, 0.999], ["Ge", 0.2101, 0.0121, 0.9775], ["Ge", 0.9795, 0.7715, 0.008], ["Ge", 0.2427, 0.5, 0.991], ["Ge", 0.5041, 0.2132, 0.0056], ["Ge", 0.7408, 0.9947, 0.0024], ["Ge", 0.5371, 0.7392, 0.9999], ["Ge", 0.7313, 0.5189, 0.0008], ["Hf", 0.0559, 0.7575, 0.6651], ["Hf", 0.1442, 0.5641, 0.5756], ["Al", 0.2881, 0.1257, 0.8277], ["O", 0.0298, 0.9801, 0.8004], ["O", 0.0683, 0.0971, 0.6118], ["O", 0.705, 0.5535, 0.687], ["O", 0.056, 0.5564, 0.5185], ["O", 0.4514, 0.5504, 0.8588], ["O", 0.6583, 0.3758, 0.6154], ["O", 0.928, 0.0032, 0.8813], ["O", 0.5902, 0.0089, 0.7808], ["O", 0.7864, 0.5869, 0.5882], ["O", 0.3603, 0.3222, 0.6974], ["Al", 0.3156, 0.4645, 0.6604], ["Hf", 0.8026, 0.468, 0.6339], ["Al", 0.5717, 0.1156, 0.8267], ["Hf", 0.7855, 0.8959, 0.6586], ["O", 0.3605, 0.9651, 0.6172], ["O", 0.4142, 0.7626, 0.6655], ["O", 0.5095, 0.174, 0.7032], ["Hf", 0.4632, 0.2953, 0.7565], ["O", 0.2533, 0.9749, 0.8213], ["Hf", 0.6674, 0.1011, 0.7232], ["O", 0.036, 0.6212, 0.62], ["Hf", 0.8281, 0.6811, 0.8391], ["O", 0.1965, 0.1645, 0.7813], ["O", 0.6276, 0.2269, 0.7733], ["O", 0.6232, 0.6339, 0.5043], ["Hf", 0.5561, 0.6473, 0.6753], ["O", 0.0979, 0.928, 0.6956], ["O", 0.7296, 0.1454, 0.8397], ["O", 0.5316, 0.5195, 0.9391], ["O", 0.2813, 0.1891, 0.6222], ["O", 0.5161, 0.7962, 0.9414], ["Hf", 0.986, 0.4368, 0.8214], ["Hf", 0.1208, 0.9425, 0.8669], ["Hf", 0.3293, 0.7161, 0.7265], ["O", 0.3246, 0.2671, 0.5235], ["O", 0.543, 0.5878, 0.6091], ["O", 0.9394, 0.6005, 0.7923], ["O", 0.537, 0.7241, 0.7406], ["Hf", 0.8621, 0.0286, 0.8185], ["O", 0.9655, 0.7807, 0.8663], ["O", 0.3024, 0.8764, 0.7432], ["O", 0.1409, 0.5535, 0.8403], ["O", 0.4195, 0.5466, 0.6934], ["Hf", 0.6404, 0.8428, 0.779], ["O", 0.1923, 0.7874, 0.877], ["O", 0.6645, 0.6563, 0.9804], ["O", 0.6407, 0.0128, 0.6518], ["O", 0.1491, 0.1696, 0.9724], ["Al", 0.4215, 0.2238, 0.6541], ["Hf", 0.1876, 0.2824, 0.7291], ["O", 0.8425, 0.1339, 0.7586], ["O", 0.5076, 0.8118, 0.5791], ["O", 0.7572, 0.2256, 0.6829], ["O", 0.3628, 0.8797, 0.5031], ["O", 0.5238, 0.0355, 0.8743], ["O", 0.6788, 0.7707, 0.6388], ["O", 0.7521, 0.7405, 0.8996], ["O", 0.008, 0.3328, 0.9455], ["O", 0.1125, 0.9562, 0.9361], ["Hf", 0.8459, 0.5881, 0.7329], ["O", 0.7555, 0.8033, 0.5319], ["O", 0.034, 0.2243, 0.6926], ["O", 0.5901, 0.0814, 0.9916], ["O", 0.9427, 0.8715, 0.6266], ["O", 0.9748, 0.9656, 0.5345], ["O", 0.9821, 0.7356, 0.9489], ["Hf", 0.6617, 0.7019, 0.5734], ["Hf", 0.5205, 0.9887, 0.5978], ["O", 0.5298, 0.1736, 0.6117], ["O", 0.4813, 0.2384, 0.9473], ["O", 0.882, 0.3804, 0.5056], ["Hf", 0.297, 0.494, 0.8257], ["O", 0.9374, 0.5494, 0.8823], ["O", 0.427, 0.1761, 0.8081], ["O", 0.7267, 0.6675, 0.7763], ["O", 0.7145, 0.9582, 0.9425], ["O", 0.7373, 0.9242, 0.7233], ["O", 0.9039, 0.4522, 0.6923], ["O", 0.402, 0.3751, 0.6157], ["O", 0.8535, 0.3522, 0.8625], ["O", 0.1715, 0.3944, 0.6686], ["O", 0.3144, 0.3559, 0.8708], ["O", 0.2886, 0.5866, 0.6181], ["O", 0.161, 0.3794, 0.5803], ["Hf", 0.3415, 0.7647, 0.6038], ["O", 0.8964, 0.7289, 0.6978], ["Hf", 0.5914, 0.6517, 0.9008], ["O", 0.8771, 0.8891, 0.9915], ["O", 0.5704, 0.3146, 0.8644], ["Hf", 0.8932, 0.2874, 0.7275], ["Al", 0.9567, 0.9968, 0.5908], ["O", 0.0813, 0.3375, 0.8619], ["Hf", 0.1754, 0.9918, 0.7556], ["O", 0.8227, 0.05, 0.6118], ["Al", 0.2962, 0.2975, 0.5787], ["Hf", 0.0651, 0.2799, 0.6286], ["Hf", 0.2021, 0.0147, 0.6463], ["Hf", 0.8682, 0.8656, 0.9205], ["O", 0.6862, 0.5553, 0.851], ["O", 0.3, 0.3774, 0.7752], ["O", 0.1667, 0.5824, 0.9498], ["O", 0.1857, 0.8362, 0.6225], ["Hf", 0.5454, 0.6007, 0.7992], ["O", 0.2502, 0.6994, 0.5431], ["O", 0.5588, 0.4337, 0.7787], ["O", 0.5705, 0.7571, 0.835], ["O", 0.7348, 0.2176, 0.5454], ["O", 0.4985, 0.4457, 0.5342], ["O", 0.789, 0.8681, 0.8165], ["Hf", 0.461, 0.3818, 0.9098], ["Al", 0.8973, 0.4183, 0.9145], ["Hf", 0.5215, 0.9848, 0.9351], ["O", 0.2125, 0.1301, 0.8803], ["O", 0.8235, 0.4029, 0.7757], ["Hf", 0.7147, 0.1959, 0.6124], ["O", 0.0449, 0.3522, 0.7643], ["O", 0.1716, 0.6763, 0.7058], ["Hf", 0.1792, 0.2822, 0.9105], ["O", 0.2951, 0.3843, 0.9555], ["O", 0.239, 0.1062, 0.7029], ["O", 0.9006, 0.3216, 0.6145], ["O", 0.3544, 0.996, 0.9545], ["O", 0.5359, 0.0302, 0.5333], ["Al", 0.5308, 0.4409, 0.5909], ["O", 0.7888, 0.452, 0.9527], ["Hf", 0.7062, 0.3313, 0.8249], ["O", 0.3653, 0.6189, 0.7833], ["O", 0.1294, 0.1299, 0.5026], ["Hf", 0.0889, 0.6613, 0.8965]]}, "definitions": "The barrier for holes is the channel's valence edge less the insulator's, and that for electrons is the insulator's conduction edge less the channel's. By our own rule, the glass's valence edge passes over one filled level for every 20 anions, which in oxides usually puts it 0.2 to 0.7 eV under the highest, and with nitrogen can put it further. Its conduction edge passes over up to as many empty levels that are spread over fewer than ten atoms.", "run_times": ["r²SCAN and HSE06 on the channel's crystal in our DFT code (8 atoms): 44 s on 16 vCPUs (Intel Xeon).", "melt, quench and vibrations of the glass with PET-MAD, 6 runs (116 atoms): 1,861 to 2,797 s each on 4 vCPUs (AMD EPYC).", "r²SCAN relaxation of the glass in our DFT code, 6 runs (116 atoms): 190 to 754 s each on 16 vCPUs (AMD EPYC, Intel Xeon).", "levels of the glass in our DFT code, once with HSE06 and twice with dielectric-dependent PBE0, 6 runs (116 atoms): 586 to 992 s each on 16 vCPUs (AMD EPYC, Intel Xeon).", "melt and quench of the insulator on the channel with PET-MAD, 10 runs (220 atoms): 719 to 1,246 s each on 16 vCPUs (AMD EPYC, Intel Xeon).", "r²SCAN relaxation of the stack in our DFT code, 10 runs (220 atoms): 280 to 566 s each on 16 vCPUs (AMD EPYC, Intel Xeon)."]}